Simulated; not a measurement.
{"material": "TiN(001) on YF₃(010) (β-YF₃ structure)", "family": "metal films on oxides and halides", "design": {"metal": "TiN(001)", "substrate": "YF3(010)"}, "interface": "TiN(001) on YF₃(010) (β-YF₃ structure)", "metal_structure": "rock salt", "model": "A clean film on a clean face, at 0 K. It is strained to a common cell with at least six of its atoms to a layer, and never to a smaller one or a multiple of that, even where the two lattices match, so it usually meets the face at many different sites. The work of adhesion is the work to part them, or twice the metal's surface energy if that is less. The contact angle follows from it by the Young–Dupré equation.", "method": "r²SCAN+rVV10 with PAW at 450 eV, in the DFT code. The learned potential PET-MAD searched for the face's reconstruction and the film's placing, and DFT relaxed the lowest that it found, with the ceramic's lower half held and the film's outer layers rigid. There is no dipole correction. Each material's crystal and surface energy, and an insulator's band edges, were calculated once beforehand, and aren't among this design's timed runs.", "check_against_measurements": {"summary": "The work of adhesion was compared with published wetting, mostly read at second hand (Harding 1970, Ogino 1973, Li 1992, Gladkikh 2015, and others). Nearly all is of liquid drops, whose works were divided by 0.78, the median ratio of the liquids' measured tensions to the calculated surface energies. On 46 pairs, changes were 0.73 J/m² off, against 0.84 for predicting none, but changes of substrate alone were no better than predicting none, and Fe, Co and Ni on silica came out about 1 J/m² too low. So the least change is supported only for a change of metal. A single contact angle, fitted to all pairs, does better, at 0.60. Pairs that reacted in the laboratory were left out, though some are allowed here, such as Ti on MgO. The angle was not scored, and the height and the barrier are unchecked. Three pairs that were found later, on Y₂O₃ and BaTiO₃, were missed by 0.4 to 0.6 J/m², and leave those figures nearly as they are. Only 16 of the listed crystals were compared, so the rest are unchecked, as are films of Sb, Bi and compounds.", "properties": {"work of adhesion": {"bar": "missed, with an error in a change of 0.73 J/m² where at most 0.45 was allowed, and 73% of signs right where 80% were needed", "least_change_taken_as_resolved": "0.8 J/m²"}}, "failed": {"a work of adhesion's change between two substrates": "an error in a change of 0.68 J/m², against a bar of 0.45 and 0.60 for predicting no change"}}, "warnings": ["The film is perfectly ordered, and none of its elements is let gather at a face. Its contact angle is only formal."], "work_of_adhesion_J_per_m2": 0.46, "work_to_part_J_per_m2": 0.46, "work_to_part_before_sides_relax_J_per_m2": 0.71, "work_to_part_by_PET_MAD_J_per_m2": 0.33, "contact_angle_degrees": 138, "metal_surface_energy_J_per_m2": 1.78, "ceramic_surface_energy_mean_of_both_faces_J_per_m2": 0.81, "first_layer_above_highest_ceramic_atom_angstrom": 2.12, "first_layer_to_nearest_ceramic_atom": {"N–F": {"least_angstrom": 2.6, "mean_angstrom": 2.8}, "N–Y": {"least_angstrom": 3.34, "mean_angstrom": 3.71}, "Ti–F": {"least_angstrom": 2.27, "mean_angstrom": 2.69}, "Ti–Y": {"least_angstrom": 3.71, "mean_angstrom": 3.82}}, "in_the_top_angstrom_of_a_cell_of_the_bare_face": "2 F", "area_angstrom2": 55.3, "film_principal_strains": [0.0288, 0.0042], "angle_as_laid_between_film_shortest_in_plane_bond_and_face_shortest_repeat_degrees": 0.0, "k_mesh": [6, 2, 1], "electron_barrier_with_HSE06_edges_eV": 2.24, "ceramic_HSE06_gap_on_its_mesh_eV": 10.32, "barrier_range_over_the_middle_atoms_eV": 0.15, "barrier_definition": "The bulk's HSE06 conduction edge, lined up on the electrostatic potential at the slab's middle atoms, less the slab's r²SCAN+rVV10 Fermi level. The range is the span of those atoms' line-ups. That span is between single sites of a thin, relaxed slab, and isn't the mean's error. In 173 test designs the innermost atoms alone moved the mean by at most about 0.25 eV.", "bulk_HSE06_and_r2SCAN_edges_seconds_on_16_CPUs": 31, "crystals": ["YF₃ is indexed in Pnma, with a = 6.364 Å, b = 6.838 Å, c = 4.347 Å, as DFT relaxed it. It started from the Crystallography Open Database's entry 4124705, which PET-MAD relaxed first."], "structure_relaxed_by_PET_MAD": {"cell_angstrom": [[4.347, 0.0, 0.0], [0.0, 12.729, 0.0], [0.0, 0.0, 32.519]], "elements": ["F", "F", "F", "F", "Y", "Y", "Y", "Y", "F", "F", "F", "F", "F", "F", "F", "F", "F", "F", "F", "F", "Y", "Y", "Y", "Y", "F", "F", "F", "F", "F", "F", "F", "F", "F", "F", "F", "F", "Y", "Y", "Y", "Y", "F", "F", "F", "F", "F", "F", "F", "F", "F", "F", "F", "F", "Y", "Y", "Y", "Y", "F", "F", "F", "F", "F", "F", "F", "F", "Ti", "Ti", "Ti", "Ti", "Ti", "Ti", "N", "N", "N", "N", "N", "N", "Ti", "Ti", "Ti", "Ti", "Ti", "Ti", "N", "N", "N", "N", "N", "N", "Ti", "Ti", "Ti", "Ti", "Ti", "Ti", "N", "N", "N", "N", "N", "N", "Ti", "Ti", "Ti", "Ti", "Ti", "Ti", "N", "N", "N", "N", "N", "N"], "positions_angstrom": [[3.74, 1.011, 5.5], [3.74, 7.376, 5.5], [2.777, 4.194, 5.5], [2.777, 10.558, 5.5], [3.997, 5.563, 6.757], [3.997, 11.927, 6.757], [2.52, 2.38, 6.757], [2.52, 8.745, 6.757], [0.452, 3.318, 6.714], [0.452, 9.683, 6.714], [1.718, 0.136, 6.714], [1.718, 6.5, 6.714], [2.73, 4.236, 8.074], [2.73, 10.6, 8.074], [3.788, 1.054, 8.074], [3.788, 7.418, 8.074], [1.644, 2.139, 8.891], [1.644, 8.503, 8.891], [0.527, 5.321, 8.892], [0.527, 11.685, 8.892], [0.281, 0.831, 10.19], [0.281, 7.196, 10.19], [1.89, 4.013, 10.19], [1.89, 10.378, 10.19], [3.969, 3.042, 10.198], [3.969, 9.407, 10.198], [2.55, 6.225, 10.198], [2.55, 12.589, 10.198], [0.514, 5.308, 11.468], [0.514, 11.672, 11.468], [1.66, 2.126, 11.468], [1.66, 8.49, 11.468], [3.848, 1.049, 12.428], [3.848, 7.406, 12.377], [2.665, 4.211, 12.403], [2.68, 10.606, 12.402], [4.069, 5.496, 13.601], [4.106, 11.872, 13.623], [2.409, 2.314, 13.635], [2.453, 8.693, 13.59], [0.343, 3.278, 13.703], [0.39, 9.675, 13.664], [1.794, 0.122, 13.688], [1.821, 6.467, 13.67], [2.636, 4.171, 14.975], [2.747, 10.612, 14.981], [3.763, 0.997, 15.047], [3.881, 7.417, 14.907], [1.562, 2.096, 15.911], [1.736, 8.484, 15.77], [0.474, 5.302, 15.802], [0.603, 11.681, 15.862], [0.276, 0.755, 17.135], [0.322, 7.237, 16.996], [1.728, 4.025, 17.069], [1.998, 10.334, 17.083], [3.771, 3.125, 17.221], [4.1, 9.404, 17.093], [2.619, 6.15, 17.041], [2.566, 12.636, 17.37], [0.612, 5.658, 18.467], [0.56, 11.426, 18.413], [1.248, 2.202, 18.531], [1.972, 8.462, 18.301], [0.671, 2.187, 20.783], [2.789, 0.07, 20.863], [0.61, 6.368, 20.762], [2.818, 4.29, 20.885], [0.582, 10.715, 20.737], [2.73, 8.526, 20.748], [0.617, 0.092, 20.699], [2.757, 10.684, 20.603], [0.645, 4.272, 20.73], [2.845, 2.183, 20.708], [0.556, 8.533, 20.648], [2.782, 6.396, 20.661], [2.814, 2.175, 22.835], [0.613, 0.058, 22.822], [2.781, 6.446, 22.805], [0.63, 4.296, 22.838], [2.768, 10.643, 22.781], [0.581, 8.547, 22.772], [0.638, 2.177, 22.8], [2.789, 0.05, 22.809], [0.609, 6.421, 22.778], [2.804, 4.304, 22.822], [0.597, 10.666, 22.762], [2.761, 8.544, 22.762], [0.615, 2.18, 24.906], [2.788, 0.059, 24.906], [0.615, 6.423, 24.906], [2.788, 4.302, 24.906], [0.615, 10.666, 24.906], [2.788, 8.545, 24.906], [0.615, 0.059, 24.906], [2.788, 10.666, 24.906], [0.615, 4.302, 24.906], [2.788, 2.18, 24.906], [0.615, 8.545, 24.906], [2.788, 6.423, 24.906], [2.788, 2.18, 27.019], [0.615, 0.059, 27.019], [2.788, 6.423, 27.019], [0.615, 4.302, 27.019], [2.788, 10.666, 27.019], [0.615, 8.545, 27.019], [0.615, 2.18, 27.019], [2.788, 0.059, 27.019], [0.615, 6.423, 27.019], [2.788, 4.302, 27.019], [0.615, 10.666, 27.019], [2.788, 8.545, 27.019]]}, "structure_relaxed_by_DFT": {"cell_angstrom": [[4.347, 0.0, 0.0], [0.0, 12.729, 0.0], [0.0, 0.0, 32.519]], "elements": ["F", "F", "F", "F", "Y", "Y", "Y", "Y", "F", "F", "F", "F", "F", "F", "F", "F", "F", "F", "F", "F", "Y", "Y", "Y", "Y", "F", "F", "F", "F", "F", "F", "F", "F", "F", "F", "F", "F", "Y", "Y", "Y", "Y", "F", "F", "F", "F", "F", "F", "F", "F", "F", "F", "F", "F", "Y", "Y", "Y", "Y", "F", "F", "F", "F", "F", "F", "F", "F", "Ti", "Ti", "Ti", "Ti", "Ti", "Ti", "N", "N", "N", "N", "N", "N", "Ti", "Ti", "Ti", "Ti", "Ti", "Ti", "N", "N", "N", "N", "N", "N", "Ti", "Ti", "Ti", "Ti", "Ti", "Ti", "N", "N", "N", "N", "N", "N", "Ti", "Ti", "Ti", "Ti", "Ti", "Ti", "N", "N", "N", "N", "N", "N"], "positions_angstrom": [[3.74, 1.011, 5.5], [3.74, 7.376, 5.5], [2.777, 4.194, 5.5], [2.777, 10.558, 5.5], [3.997, 5.563, 6.757], [3.997, 11.927, 6.757], [2.52, 2.38, 6.757], [2.52, 8.745, 6.757], [0.452, 3.318, 6.714], [0.452, 9.683, 6.714], [1.718, 0.136, 6.714], [1.718, 6.5, 6.714], [2.73, 4.236, 8.074], [2.73, 10.6, 8.074], [3.788, 1.054, 8.074], [3.788, 7.418, 8.074], [1.644, 2.139, 8.891], [1.644, 8.503, 8.891], [0.527, 5.321, 8.892], [0.527, 11.685, 8.892], [0.281, 0.831, 10.19], [0.281, 7.196, 10.19], [1.89, 4.013, 10.19], [1.89, 10.378, 10.19], [3.969, 3.042, 10.198], [3.969, 9.407, 10.198], [2.55, 6.225, 10.198], [2.55, 12.589, 10.198], [0.514, 5.308, 11.468], [0.514, 11.672, 11.468], [1.66, 2.126, 11.468], [1.66, 8.49, 11.468], [3.842, 1.064, 12.368], [3.841, 7.419, 12.319], [2.676, 4.227, 12.344], [2.693, 10.623, 12.344], [4.05, 5.528, 13.615], [4.107, 11.909, 13.626], [2.43, 2.35, 13.65], [2.484, 8.733, 13.588], [0.352, 3.304, 13.641], [0.412, 9.71, 13.59], [1.793, 0.155, 13.608], [1.815, 6.507, 13.612], [2.647, 4.214, 14.907], [2.786, 10.631, 14.938], [3.752, 1.006, 14.99], [3.893, 7.456, 14.849], [1.553, 2.119, 15.83], [1.736, 8.53, 15.695], [0.502, 5.33, 15.739], [0.656, 11.707, 15.763], [0.285, 0.75, 17.117], [0.357, 7.263, 16.975], [1.736, 4.043, 17.082], [2.045, 10.349, 17.095], [3.765, 3.125, 17.112], [4.144, 9.415, 17.03], [2.633, 6.176, 16.944], [2.572, 12.643, 17.321], [0.596, 5.647, 18.346], [0.51, 11.437, 18.241], [1.264, 2.204, 18.393], [2.048, 8.425, 18.167], [0.65, 2.161, 20.577], [2.769, 0.054, 20.61], [0.595, 6.326, 20.552], [2.816, 4.252, 20.652], [0.566, 10.674, 20.526], [2.71, 8.477, 20.504], [0.611, 0.064, 20.486], [2.732, 10.653, 20.353], [0.628, 4.233, 20.533], [2.829, 2.15, 20.512], [0.546, 8.498, 20.425], [2.766, 6.354, 20.452], [2.8, 2.133, 22.611], [0.602, 0.015, 22.594], [2.772, 6.416, 22.581], [0.62, 4.268, 22.623], [2.755, 10.609, 22.541], [0.574, 8.512, 22.534], [0.622, 2.142, 22.587], [2.777, 0.014, 22.585], [0.597, 6.391, 22.57], [2.79, 4.27, 22.602], [0.583, 10.626, 22.552], [2.753, 8.512, 22.54], [0.602, 2.145, 24.689], [2.775, 0.024, 24.689], [0.602, 6.388, 24.689], [2.775, 4.266, 24.689], [0.602, 10.631, 24.689], [2.775, 8.509, 24.689], [0.602, 0.024, 24.689], [2.775, 10.631, 24.689], [0.602, 4.266, 24.689], [2.775, 2.145, 24.689], [0.602, 8.51, 24.689], [2.775, 6.388, 24.689], [2.775, 2.145, 26.802], [0.602, 0.024, 26.802], [2.775, 6.388, 26.802], [0.602, 4.266, 26.802], [2.775, 10.631, 26.802], [0.602, 8.509, 26.802], [0.602, 2.145, 26.802], [2.775, 0.024, 26.802], [0.602, 6.388, 26.802], [2.775, 4.266, 26.802], [0.602, 10.631, 26.802], [2.775, 8.509, 26.802]]}, "run_times": ["search of a film's placings with PET-MAD (112 atoms): 87 s on 16 vCPUs (AMD EPYC).", "r²SCAN+rVV10 relaxation of a slab, 5 runs (48 to 112 atoms): 31 to 455 s each on 16 vCPUs (AMD EPYC, Intel Xeon).", "r²SCAN+rVV10 levels of a slab (112 atoms): 61 s on 16 vCPUs (AMD EPYC)."]}